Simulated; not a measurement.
{"formula": "KAgB2Cl8", "space_group": "R-3", "property": "effective masses", "method": {"name": "r²SCAN without spin–orbit coupling or phonons, as the bare bands' conductivity masses, averaged over each edge's carriers at 300 K", "program": "The DFT code and BoltzTraP2 26.3.1", "known_error": "We have no test on bands as narrow as its holes', whose masses depend strongly on the functional, and whose real carriers often hop as small polarons, while in our tests the electrons' masses of 12 semiconductors were 8% off HSE06's."}, "notes": ["A carrier's mass is the harmonic mean over directions.", "The distance to the next band is the least at one k-point, among the states within 0.1 eV of the edge.", "A density-of-states mass gives the effective density of states at 300 K, and can lie under the conductivity mass where a band isn't parabolic.", "Coordinates of k are in the reciprocal axes of the conventional cell.", "The remaining notes are on the crystal's structure and ground state.", "r²SCAN puts Cu's and Ag's filled d levels too high, so such a compound's gap is typically 1 to 2 eV too narrow, and can close."], "values": {"electron_mass_mₑ": 1.1, "electron_masses_by_direction_mₑ": {"in the ab plane": 1.0, "along c": 1.2}, "electron_density_of_states_mass_mₑ": 0.92, "effective_density_of_conduction_states_at_300_K_per_cm3": 2.2e+19, "conduction_bottom_at": "Γ", "distance_to_the_next_conduction_band_eV": 1.6, "hole_mass_mₑ": 4.2, "hole_masses_by_direction_mₑ": {"in the ab plane": 2.9, "along c": 47}, "hole_density_of_states_mass_mₑ": 9.3, "effective_density_of_valence_states_at_300_K_per_cm3": 7.1e+20, "valence_top_at": "zone-boundary point k = (0.5, 0, 0.5)", "distance_to_the_next_valence_band_eV": 0.05}, "structure": {"cell": {"a": 6.037, "c": 26.548}, "sites": [["K", "3a", 0, 0, 0], ["Ag", "3b", 0, 0, 0.5], ["B", "6c", 0, 0, 0.2521], ["Cl", "6c", 0, 0, 0.3218], ["Cl", "18f", 0.0205, 0.302, 0.7708]], "relaxed_in": "r²SCAN", "starting_structure": "a calculated one from the Alexandria database"}, "ground_state": {"method": "r²SCAN", "program": "dft", "energy_above_hull_meV_per_atom": 17, "magnetic_order": "none"}, "run_times": {"this_property": ["r²SCAN single point with band energies (12 atoms, 32 k-points, bands at 35 k-points): 7 s on 4 vCPUs (AMD EPYC).", "r²SCAN single point with band energies, 4 runs (12 atoms, 32 k-points): from 13 s (bands at 265 k-points) to 17 s (bands at 320 k-points) on 16 vCPUs (Intel Xeon), summing to 60 s.", "BoltzTraP2, band interpolation and Boltzmann transport (12 atoms, 3 bands, 497 irreducible k-points): 4 s on 4 vCPUs (AMD EPYC).", "Together these used 17 vCPU-minutes."]}}